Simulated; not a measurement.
{"property": "core-level binding energies and their shifts (XPS)", "surface": "bare InP(110)", "species": "O (oxygen atom), adsorbed whole. It is bonded to 1 P of the surface.", "structure_from": "r²SCAN+rVV10 in our DFT code relaxed it, after a search with a learned potential. It's the lowest structure found in which the adsorbate stays whole, and its reactions, which may lead lower, weren't searched for. In that functional it lies at -4.54 eV from the clean slab and the free adsorbate.", "series": ["Core levels after adsorption of single atoms on bare InP(110), changing the element", "Core levels after adsorption of OHx on bare InP(110), changing the number of H", "Core levels after adsorption of O on the bare (110) faces of zinc-blende semiconductors, changing the compound"], "slab": "The slab was cut from the bulk crystal, with 5 atomic layers and a bare, relaxed back. The lowest 2 are held. Here its cell has 30 In, 30 P and O in all, on 1.47 nm², which makes 0.68 of the added species per nm².", "definition": "A binding energy is the energy that takes one electron out of that atom's core shell, with the other electrons relaxed and the nuclei held, as in the main line of an X-ray photoelectron spectrum (XPS). It counts from the clean face's vacuum level, with the substrate's own lines held where they are on the clean face, as spectra are aligned in practice. A measured spectrum counts from the sample's Fermi level, and so lies several eV lower, so it's the distances between the lines here, the substrate's included, that compare with one. A shift is this line less the other, so that a positive one is a higher binding energy. Its initial-state part is the change in the depth of the shell's Kohn–Sham level without a hole, and its final-state part is the rest, which is negative where the hole is better screened. Satellites, multiplets and vibrations are left out.", "method": "Plane-wave PAW DFT in VASP 6.6.1, in r²SCAN, HSE06 and PBEsol, all on that one structure, with a cutoff of 450 eV, real-space projectors, Gaussian smearing of 0.05 eV, a shifted 2×2 mesh, and the Coulomb kernel cut off across the vacuum. The PAW files are In_d, P_GW and O. Each energy is the difference of two self-consistent total energies, with and without the hole (ΔSCF). The hole is spherical and has no spin, and the rest of the core is frozen. The runs have no spin. The electron leaves the slab. Our own classical correction turns the thin slab, with a hole in every cell, into a thick solid with one hole. It treats the hole as a charge in a layered dielectric (after Komsa and Pasquarello, Phys. Rev. Lett. 110, 095505, 2013), whose permittivity is the slab's own answer to a field in r²SCAN. With a hole the bands' fillings are held, with few or no empty bands, so VASP's warnings of too few bands and of their order are expected. The energy is minimised until a step gains under 3 meV, or for at most 16 steps (twice, if those still gain over 30), in PBEsol from the ground state's orbitals, and then in each other functional from the last one's. That aims at the state which grows out of the ground state, though where the hole pulls an empty level down, electrons can drift into it. HSE06 took one point of that mesh, plus r²SCAN's change from there to the whole mesh. Charges are Bader's, from critic2, and count the hole's own. They're only a rough guide to a shift, since a hole makes its atom's basin swell, and the border between two atoms of one element moves easily. So a species' gain of Bader electrons overstates what the hole draws from the slab, most of all where its atom is bonded to the surface. A bond here is a distance within about 0.4 Å of the sum of two covalent radii.", "scale": "The calculation gives only differences, so each functional is made to match one measured line of each element, which no shift depends on: O 1s at 539.9 eV in H2O gas (as given by Ozaki et al., 2016); P 2p3/2 at 137.04 eV in PH3 gas (our estimate from the 136.87 eV of Perry et al., 1974, on a later calibration); In 3d5/2 at 443.9 eV from the Fermi level in indium (as given by the X-Ray Data Booklet), with HSE06 made to match r²SCAN on InMe3 gas instead. ", "known_errors": "Our lab check was on bare and ended faces of Si, Ge, diamond and SiC, small organic molecules on Si and Ge, and bare III–V faces. r²SCAN missed 31 measured shifts between two lines of one element in one sample by 0.12 eV on average, or 25% of their mean size (HSE06 by 0.12 eV and PBEsol by 0.14 eV), and by 0.6 at most, and had the right sign in 24 of the 25 of 0.2 eV or more. It missed 6 distances between lines of unlike elements by 0.17 eV on average, or 0.06% (HSE06 by 0.16 eV and PBEsol by 0.24 eV), and by 0.3 at most. In a change of those from one species or surface to another it missed by 0.23 eV, or 25% of the changes' mean size. That met our own marks. It had no case like this one, with such a species on this sort of substrate, so these values' errors may be larger. The scale of In is set in a metallic crystal, and carries over to other materials less well. On such scales r²SCAN's binding energies of gases were off from measurements by -0.1 to +0.1 eV for Sn, -1.2 to -0.3 eV for Ti, -1.1 to -0.3 eV for Cr, +0.3 to +0.4 eV for Fe and +0.2 to +0.9 eV for Co (at most 0.3%), and no other element was tested. A distance between such a line and another element's has that error too, and shifts between like compounds should be surer. On the molecules by which we chose the PAW files, r²SCAN's shifts differed on average from those of all-electron PySCF, whose whole core relaxes, by 0.03 eV for O (2%; 8 molecules; 0.05 eV in the final-state part alone), 0.25 eV for P (7%; 6 molecules; 0.10 eV in the final-state part alone) and 0.04 eV for In (2%; 3 molecules; 0.08 eV in the final-state part alone). In tests on a few insulators and semiconductors, a line moved by 0.03 eV on average and 0.16 at most with the holes twice as far apart, at the same coverage (21 holes, in PBEsol); by 0.03 eV on average and 0.10 at most with a thicker slab (9 holes, in PBEsol); by 0.01 eV on average and 0.08 at most with a finer k-mesh (15 holes, in PBEsol); by 0.03 eV on average and 0.13 at most with a cutoff of 600 eV and exact projectors (9 holes, in r²SCAN). Between our thin slabs of one compound, the distance of the substrate's own lines from each other varies by up to about 0.4 eV (0.7 in SrTiO₃). No shift of a surface species from a free molecule was checked against measurements, and such a one also has the error of the face's vacuum level. The lines are for this coverage, and include the field of the species in the other cells. In three PBEsol tests outside metals, a quarter of the coverage moved a line by 0.14 to 0.37 eV, or 14 to 27% of the species' change to the vacuum level. A line also depends on its structure: bonds 0.02 Å shorter moved one molecule's Hf 4f by 0.22 eV.", "substrate": {"about": "Its own lines are of a hole on one atom near the clean slab's middle, which is only 4 Å under its outermost atoms, moved by their initial-state shifts to the mean of that element's atoms there.", "binding_energy_eV": {"In 3d5/2": {"r²SCAN": 449.21, "HSE06": 449.18, "PBEsol": 449.12}, "P 2p3/2": {"r²SCAN": 133.32, "HSE06": 133.34, "PBEsol": 133.51}}, "electronic_permittivity_in_the_slab's_middle_in_r²SCAN": 10.2, "change_of_the_vacuum_level_from_the_clean_face's_in_r²SCAN_eV": 0.25}, "lines": [{"line": "O 1s", "atom": "O1", "which_is": "O, bonded to P of the surface", "atoms_like_it_with_itself": 1, "bond_lengths_ang": {"surface P": [1.51]}, "height_over_the_clean_face's_outermost_heavy_atom_ang": 1.0, "binding_energy_eV": {"r²SCAN": 534.0, "HSE06": 533.81, "PBEsol": 534.16}, "shifts": [{"from": "free H2O's O bonded to 2 H", "eV": {"r²SCAN": -5.9, "HSE06": -6.09, "PBEsol": -5.74}, "initial-state_part_in_r²SCAN_eV": -1.08, "final-state_part_in_r²SCAN_eV": -4.82}], "in_r²SCAN": {"bader_charge_without_and_with_the_hole_e": [-1.4, -0.84], "species'_gain_of_bader_electrons_with_the_hole": 0.45, "correction_for_the_hole's_images_already_included_eV": 2.03}}, {"line": "P 2p3/2", "atom": "P2", "which_is": "surface P bonded to 3 In, and to O of the species", "atoms_like_it_with_itself": 1, "bond_lengths_ang": {"In": [2.56, 2.56, 2.61], "species O": [1.51]}, "height_over_the_clean_face's_outermost_heavy_atom_ang": -0.1, "binding_energy_eV": {"r²SCAN": 134.6, "HSE06": 134.59, "PBEsol": 134.68}, "shifts": [{"from": "the substrate's own line", "eV": {"r²SCAN": 1.28, "HSE06": 1.25, "PBEsol": 1.17}, "initial-state_part_in_r²SCAN_eV": 0.86, "final-state_part_in_r²SCAN_eV": 0.42}], "in_r²SCAN": {"bader_charge_without_and_with_the_hole_e": [0.59, 0.36], "correction_for_the_hole's_images_already_included_eV": 1.93}}], "agreement_of_the_functionals": {"shifts_whose_sign_they_agree_on": 2, "shifts_whose_sign_they_disagree_on": 0, "their_mean_span": "0.23 eV, or 6% of the shifts' mean size"}, "clean_face's_top_atoms'_binding_energies_in_r²SCAN_eV": ["P bonded to 3 In, 0.0 Å deep: 133.15"], "structure": {"about": "In Å, with z along the outward normal. The atoms with lines are numbered, and the rest of the species and the slab's nearest atoms follow.", "cell_ang": [[12.486, 0.0, 0.0], [0.0, 11.772, 0.0], [0.0, 0.0, 20.0]], "atoms": ["O1 0.00 0.00 0.00", "P2 0.00 -1.07 -1.07", "In -2.19 -2.29 -1.54", "In 2.19 -2.29 -1.54", "In 0.00 0.23 -3.33"]}, "run_times": ["the ground state of a slab in VASP, in PBEsol and then r²SCAN, with its answer to a field (61 atoms): 3,813 s on 16 vCPUs (Intel Xeon).", "the ground state of a slab in VASP, in PBEsol and then r²SCAN and then HSE06 (61 atoms): 1,069 s on 16 vCPUs (Intel Xeon).", "a core hole of a slab in VASP, in PBEsol and then r²SCAN, 2 runs (61 atoms): 373 to 687 s each on 16 vCPUs (Intel Xeon).", "a core hole of a slab in VASP, in PBEsol and then r²SCAN and then HSE06, 2 runs (61 atoms): 1,101 to 1,138 s each on 16 vCPUs (Intel Xeon)."]}